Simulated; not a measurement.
{"material": "bilayer NbS₂Cl₂", "family": "van der Waals bilayers", "design": {"layer": "NbS2Cl2"}, "joint": "bilayer NbS₂Cl₂", "method": "Two layers in vacuum, at 0 K, with their atoms and lattice relaxed in r²SCAN+rVV10 (PAW, 500 eV, and 700 eV for the lattice). They are also pressed up to 1.2 Å closer and relaxed again, and the lower minimum is kept. Stiffnesses are those between the layers' centres of mass, with each plane of atoms free to move as a whole, and that for shear is the mean of two directions. The parted layers keep the joint's lattice. Where a crystal has two unlike gaps that alternate, only one is calculated. Band gaps are found on a k-mesh, where any spin–orbit shift is r²SCAN's, and any shift to HSE06 is interpolated from a mesh that may be coarser. Energies and forces have no spin–orbit coupling or dipole correction. No other stacking, magnetic order or charge-density wave is sought.", "check_against_measurements": {"summary": "Against the shear modes of few-layer graphene, hBN and 18 stacks of chalcogenides, measured by Raman scattering or pump and probe, the mean shear stiffness was 38% off in a change between two of them, and it met the check's bar only without Bi₂Te₃ (Zhao et al., 2014), which had been set aside beforehand. It was too low in every case, and by 26 to 62% in the tellurides, among them MnBi₂Te₄ (Bartram et al., 2022), the only magnet or ternary, and one crystal's softer direction was threefold off (Froehlicher et al., 2017). Against breathing modes the normal stiffness was too low in 17 of 20 crystals, and most of its error is from Bi₂Te₃ and MnBi₂Te₄, whose measurements others contradict. The gap was 0.15 Å wider on average than 26 bulk crystals' (Crystallography Open Database), or 0.08 Å without the four whose outermost atoms are pnictogens. The work of separation missed its bar, and at 0.19 J/m² off in a change did no better than predicting none.", "properties": {"shear stiffness": {"bar": "met", "least_change_taken_as_resolved": "40%"}, "normal stiffness": {"bar": "missed, with an error in a change of 76% on all 20 crystals, against a bar of 28%, and 104% for predicting no change", "least_change_taken_as_resolved": "80%"}, "gap between the layers": {"bar": "missed, with an error in a change of 0.33 Å, against a bar of 0.15, and 0.64 for predicting no change", "least_change_taken_as_resolved": "0.35 Å"}}, "failed": {"work of separation": "an error in a change of 0.19 J/m², against a bar of 0.10 and 0.19 for predicting no change"}}, "start": "The layers began as they lie in a library's structure of the crystal, which a learned potential had relaxed. Their gap began at 2.63 Å. Once relaxed, they were pressed 1.2 Å closer and relaxed again, which led to the same energy, within 0.002 J/m².", "spins": "The calculation has no spin polarisation.", "k_mesh": [10, 10], "values": {"normal_stiffness_GPa_per_nm": 46.8, "breathing_mode_per_cm": 34.8, "breathing_mode_share_of_rigid_motion": 0.99, "shear_stiffness_GPa_per_nm": 11.8, "shear_modes_per_cm": [16.8, 17.9], "gap_between_outermost_nuclei_angstrom": 2.189, "nearest_atoms": "S–S", "nearest_distance_angstrom": 3.5, "work_of_separation_J_per_m2": 0.23, "rigid_pull_angstrom_and_J_per_m2": [[-0.362, 0.0476], [-0.182, 0.0098], [-0.002, 0.0], [0.178, 0.0064], [0.358, 0.0214], [0.538, 0.0404], [0.718, 0.0604], [0.898, 0.0797], [1.078, 0.0976]], "one_layer_as_it_lies_in_the_joint": {"method": "HSE06 plus r²SCAN's spin–orbit shift", "band_gap_eV": 2.72}, "bilayer": {"method": "HSE06 plus r²SCAN's spin–orbit shift", "band_gap_eV": 2.57}}, "structure_before_relaxing": {"lattice_angstrom": [[6.4136, 0.0, 0.0], [-3.2068, 5.6212, 0.0], [0.0, 0.0, 25.92]], "symbols": ["Nb", "Nb", "S", "Cl", "Cl", "S", "S", "Cl", "Cl", "S", "Nb", "Nb", "S", "Cl", "Cl", "S", "S", "Cl", "Cl", "S"], "positions_angstrom": [[0.0, 1.461, 9.61], [3.207, 4.16, 9.61], [6.239, 0.0, 11.646], [1.983, 2.337, 11.059], [4.431, 2.337, 8.161], [0.175, 0.0, 7.574], [1.827, 0.0, 8.734], [-1.224, 3.284, 11.059], [1.224, 3.284, 8.161], [4.586, 0.0, 10.486], [2.594, 1.461, 16.31], [-0.613, 4.16, 16.31], [2.42, 0.0, 18.346], [4.577, 2.337, 17.759], [0.612, 2.337, 14.861], [2.769, 0.0, 14.274], [4.422, 0.0, 15.434], [1.37, 3.284, 17.759], [3.818, 3.284, 14.861], [0.767, 0.0, 17.186]], "layer": [0, 0, 0, 0, 0, 0, 0, 0, 0, 0, 1, 1, 1, 1, 1, 1, 1, 1, 1, 1]}, "structure": {"lattice_angstrom": [[6.264, 0.0, 0.0], [-3.132, 5.5495, 0.0], [0.0, 0.0, 25.92]], "symbols": ["Nb", "Nb", "S", "Cl", "Cl", "S", "S", "Cl", "Cl", "S", "Nb", "Nb", "S", "Cl", "Cl", "S", "S", "Cl", "Cl", "S"], "positions_angstrom": [[0.073, 1.432, 9.835], [3.205, 4.117, 9.835], [6.167, 0.0, 11.867], [2.022, 2.303, 11.273], [4.39, 2.296, 8.393], [0.243, 0.0, 7.803], [1.893, 0.0, 8.953], [-1.11, 3.247, 11.273], [1.258, 3.253, 8.393], [4.516, 0.0, 10.719], [2.461, 1.432, 16.087], [-0.671, 4.117, 16.087], [2.29, 0.0, 18.119], [4.408, 2.296, 17.529], [0.512, 2.303, 14.649], [2.631, 0.0, 14.055], [4.282, 0.0, 15.203], [1.276, 3.253, 17.529], [3.644, 3.247, 14.649], [0.641, 0.0, 16.969]], "layer": [0, 0, 0, 0, 0, 0, 0, 0, 0, 0, 1, 1, 1, 1, 1, 1, 1, 1, 1, 1]}, "run_times": ["r²SCAN+rVV10 relaxation of the lattice in the DFT code, 2 runs (20 atoms): 254 to 423 s each on 16 vCPUs (AMD EPYC, Intel Xeon).", "r²SCAN+rVV10 relaxation, 3 runs (10 to 20 atoms): 22 to 74 s each on 16 vCPUs (AMD EPYC, Intel Xeon).", "r²SCAN+rVV10 single points, 13 runs (20 atoms): 23 to 408 s each on 16 vCPUs (AMD EPYC).", "r²SCAN+rVV10 band edges, 4 runs (10 to 20 atoms): 8 to 18 s each on 16 vCPUs (AMD EPYC).", "r²SCAN spin–orbit band edges (10 atoms): 53 s on 16 vCPUs (AMD EPYC).", "HSE06 band edges, 2 runs (10 to 20 atoms): 36 to 104 s each on 16 vCPUs (AMD EPYC).", "r²SCAN spin–orbit band edges (20 atoms): 53 s on 60 vCPUs (AMD EPYC)."]}